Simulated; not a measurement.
{"formula": "ThC2", "space_group": "C2/c", "property": "relaxed structure and ground state", "method": {"name": "PBEsol", "program": "VASP 6.6.1", "in_general": "The crystal is relaxed with density functional theory in VASP, a plane-wave PAW code, using PBEsol, a GGA functional, with spin. DFT starts from a learned potential's guess (PET-MAD or PET-OMat) where that lies near the starting structure, and from the starting structure too where the guess goes far. A few collinear magnetic orders are tried wherever a moment survives, and the relaxation keeps the starting symmetry unless such an order lowers it. All this is at 0 K, for perfectly ordered crystals, without zero-point energy, spin–orbit coupling, a Hubbard U or long-range dispersion forces. VASP gives the energies, forces and stresses, and our own optimiser moves the atoms and the cell, with the stress corrected for the finite cutoff."}, "notes": ["Thorium has no stable isotope, so this crystal is radioactive."], "values": {"volume_Å3_per_atom": 15.13, "density_g_per_cm3": 9.37, "formation_energy_eV_per_atom": -0.25, "band_gap_eV": 0.0, "magnetic_order": "none"}, "structure": {"cell": {"a": 6.664, "b": 4.221, "c": 6.643, "beta": 103.79}, "sites": [["Th", "4e", 0, 0.2012, 0.25], ["C", "8f", 0.1986, 0.3705, 0.9475]], "relaxed_in": "PBEsol", "starting_structure": "a calculated one from the Materials Project", "before_relaxation": {"space_group": "C2/c", "cell": {"a": 6.728, "b": 4.269, "c": 6.728, "beta": 103.74}, "sites": [["Th", "4e", 0, 0.2111, 0.25], ["C", "8f", 0.1994, 0.3677, 0.9469]]}}, "notes_on_the_results": {"notes": ["Relaxed ThC₂: space group C2/c, 6 atoms in the primitive cell, 15.13 Å³ per atom, 9.37 g/cm³", "Neighbours: Th has 10 C at 2.43 to 2.91 Å and 6 Th (2 at 3.73 and 4 at 3.94 Å). C has 1 C at 1.33 Å and 5 Th at 2.43 to 2.91 Å.", "Formation energy: −0.250 eV per atom, from fcc Th (space group Fm-3m) and graphite (space group P6_3/mmc).", "Magnetism: no moments. No lower state came from starting with parallel spins.", "Band gap (PBEsol): none, so it is a metal. The density of states at the Fermi level, averaged over about 0.1 eV, is 0.37 per eV per atom."]}, "run_times": {"this_calculation": ["VASP, PBEsol single point, 4 runs (6 atoms): from 18 s (63 k-points, spin-polarised, light settings) to 37 s (500 k-points) on 16 vCPUs, summing to 1.8 min.", "The learned potential PET-OMat, finite-difference Hessian to precondition DFT's relaxation, 2 runs (6 atoms): 9 to 14 s each on 4 vCPUs (Intel Xeon).", "VASP, PBEsol relaxation, 2 runs (6 atoms): 69 s (500 k-points, 3 steps) and 1.8 min (240 k-points, 5 steps) on 16 vCPUs.", "VASP, PBEsol single point with band energies (6 atoms, 500 k-points, bands at 356 k-points): 85 s on 16 vCPUs (AMD EPYC).", "Together these used 99 vCPU-minutes."]}}